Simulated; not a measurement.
{"formula": "SrMnInCl5", "space_group": "C2/c", "property": "orbital make-up of the electronic states", "method": {"name": "r²SCAN+U+rVV10 (U = 1.7 eV on Mn), with Löwdin's projections of the states", "program": "our DFT code", "known_error": "In our tests on eleven compounds of Cr to Ni, VASP's U, which acts on other orbitals than our DFT code's, gave the d states 1 to 9 points more of the valence edge, in one made the lowest empty state another band's, and moved the d states' centre up by up to 0.4 eV and the anion's p down by up to 0.6 in the five where those were compared, while another choice of orbitals often changes a share by 10 to 60% of itself."}, "notes": ["Our DFT code projects the states on free atoms' orbitals, made orthogonal by Löwdin's method, and our own script averages over energy, so counts and shares are approximate.", "A shell's centre is the mean energy of the middle 80% of its filled states, over all its element's atoms, and its marks are the means around their 10% and 90% points. Its count includes its share of the bonds, so a formally empty shell has one too.", "Energies are from the valence-band top, and states are counted down to −12 eV, or −17 for In 5s, In 5p and Cl 3p. A shell may have gaps between its marks, so its centre is a mean and needn't be a level. Weight in a distant band can pull a mark far out, and the centre too.", "The U lowers the filled states of the shell that it acts on and raises the empty ones, so these figures depend on its size.", "The shares of the highest filled and the lowest empty state are means over any states that are degenerate with them. Those within 0.3 eV can differ, since a flatter band nearby can outweigh that state.", "The rest of the states lies in shells that aren't named, such as most elements' outer s, or in no orbital, as between the atoms. Most metals' empty p shells aren't projected on, so their neighbours' counts and shares take in part of that weight.", "The empty d shell of Sr is projected on for the shares, and not for the counts.", "The d shell of Sr is wide enough to take in part of the neighbours' states, so its weight in the filled states can be too high.", "These states are calculated without spin–orbit coupling, which would split In 5p.", "The remaining notes are on the crystal's structure and ground state.", "In our tests on five chlorides and bromides, the gap in r²SCAN with a U was up to 1.5 eV too narrow.", "r²SCAN+U+rVV10 can choose the wrong magnetic order, or give one to a crystal that really has none."], "caution": "The crystal's structure or ground state is in some doubt; see the notes after the results.", "values": {"filled_shells": {"Mn 3d": {"electrons_per_atom": 5.2, "centre_eV": -3.02, "lower_mark_eV": -4.2, "upper_mark_eV": -1.1}, "In 5s": {"electrons_per_atom": 2.0, "centre_eV": -1.66, "lower_mark_eV": -4.2, "upper_mark_eV": -0.1}, "In 5p": {"electrons_per_atom": 0.7, "centre_eV": null, "lower_mark_eV": null, "upper_mark_eV": -1.6}, "Cl 3p": {"electrons_per_atom": 5.7, "centre_eV": -2.42, "lower_mark_eV": -3.9, "upper_mark_eV": -1.3}}, "shares_within_0.3_eV_of_the_valence_band_top_percent": {"In 5s": 52, "Cl 3p": 41, "Mn 3d": 3, "Sr 4d": 1, "In 5p": 1, "the rest": 2}, "shares_within_0.3_eV_of_the_conduction_band_bottom_percent": {"In 5p": 72, "Mn 3d": 12, "Cl 3p": 4, "Sr 4d": 3, "the rest": 9}, "shares_of_the_highest_filled_state_percent": {"In 5s": 54, "Cl 3p": 42, "Mn 3d": 2, "In 5p": 1, "the rest": 2}, "shares_of_the_lowest_empty_state_percent": {"In 5p": 80, "Cl 3p": 3, "Sr 4d": 2, "Mn 3d": 2, "In 5s": 1, "the rest": 12}}, "structure": {"cell": {"a": 8.913, "b": 12.286, "c": 9.784, "beta": 111.84}, "sites": [["Sr", "4a", 0, 0, 0], ["Mn", "4e", 0, 0.3208, 0.25], ["In", "4e", 0, 0.6551, 0.25], ["Cl", "4e", 0, 0.8898, 0.25], ["Cl", "8f", 0.1332, 0.2073, 0.1334], ["Cl", "8f", 0.1741, 0.4259, 0.4501]], "relaxed_in": "r²SCAN+U+rVV10 (U = 1.7 eV on Mn)", "starting_structure": "a calculated one from the Alexandria database"}, "ground_state": {"method": "r²SCAN+U+rVV10", "program": "our DFT code", "energy_above_hull_meV_per_atom": 97, "magnetic_order": "antiferromagnetic", "kind_of_order_is_decided_in_this_method": false}, "notes_on_the_results": {"notes": ["Part of In 5p lies far down, among the s bands, which pull its lower mark down to −14.7 eV, and can pull its centre too, which comes out at −4.95 eV, so neither is given as a value.", "The remaining notes are on the crystal's structure and ground state.", "The magnetic order is undecided, since the lowest states are too close to rank with confidence.", "The gap depends on the order: in r²SCAN+U+rVV10 and on the same k-points, another state, with a net moment of 5.0 μB per formula unit, has a gap that is 0.06 eV narrower."]}, "run_times": {"this_property": ["Our DFT code, r²SCAN+U+rVV10 single point with density of states, 2 runs (16 atoms, 48 k-points, 384-point k-mesh for the density of states, spin-polarised): 3.2 to 4.5 min each on 16 vCPUs (Intel Xeon).", "Of these, the runs added for the analysis of the shells (methods run: r²SCAN+U+rVV10) used 51 vCPU-minutes.", "Of these, the runs added for the analysis of the band edges (methods run: r²SCAN+U+rVV10) used 72 vCPU-minutes.", "A calculation may also rest on runs that weren't added for it."]}}